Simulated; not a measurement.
{"formula": "NaLi2Sb", "space_group": "Fm-3m", "property": "band gap", "method": {"name": "HSE06, without phonons or spin–orbit coupling, but for the values that name the coupling", "program": "dft", "known_error": "In our tests on 150 semiconductors to which it gave 1 to 4 eV, HSE06 missed the measured gap by 0.3 eV on average, and was up to about 1 eV too narrow in ionic ones."}, "notes": ["The change that spin–orbit coupling makes to the gap is from HSE06 made self-consistent with it.", "In our tests on 16 gaps under 4 eV, HSE06 with the coupling was 0.2 eV narrower than measured on average, and it can be 1 eV narrower in an ionic crystal."], "structure": {"cell": {"a": 6.809}, "sites": [["Na", "4a", 0, 0, 0], ["Li", "8c", 0.25, 0.25, 0.25], ["Sb", "4b", 0.5, 0.5, 0.5]], "relaxed_in": "r²SCAN", "starting_structure": "a calculated one from the Materials Project"}, "values": {"band_gap_eV": 1.23, "gap_type": "indirect", "valence_top_at": "Γ", "conduction_bottom_at": "X", "least_direct_gap_eV": 2.4, "least_direct_gap_at": "Γ", "band_gap_with_spin_orbit_eV": 1.01, "least_direct_gap_with_spin_orbit_eV": 2.18}, "ground_state": {"method": "r²SCAN", "program": "dft", "energy_above_hull_meV_per_atom": 0, "band_gap_eV": 1.19, "band_gap_with_spin_orbit_eV": 0.99, "magnetic_order": "none"}, "run_times": {"this_property": ["HSE06 single point with band energies (4 atoms, 6×6×6 k-mesh, bands at 1 k-point): 12 s on 16 vCPUs (AMD EPYC).", "HSE06 single point (4 atoms, 4×4×4 k-mesh): 5 s on 16 vCPUs (AMD EPYC).", "HSE06+SOC single point (4 atoms, 4×4×4 k-mesh): 10 s on 16 vCPUs (AMD EPYC).", "Together these used 7.2 vCPU-minutes."]}}